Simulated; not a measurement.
{"step": "Al(CH3)Br* → Al(CH3)* + Br*", "face": "Al₃Sc(111)", "about": "Part of a network of reactions for the thermal atomic layer deposition of Al3Sc on itself. The slab was cut from the crystal at rev-vdW-DF2's lattice (a = 4.094 Å), and is 7.3 Å thick, with its lowest 50% of atoms held and Al and Sc outermost. In rev-vdW-DF2 it had the lowest surface energy of 9 endings of 5 low-index faces that aren't polar, each in its smallest cell, at chemical potentials midway between those of the film's equilibria with its two neighbouring solids. In rev-vdW-DF2's tests of this slab with Cl, CO and an adatom, a finer k-mesh than the energies' moved an energy of adsorption by up to 0.03 eV (2.3%), a wider cell (where the site was the same) by 0.04 eV (2.8%), and more held layers by 0.11 eV (7.6%), where the percentages are of those energies' mean size.", "method": "Plane-wave PAW DFT in our DFT code. rev-vdW-DF2 made the structures and vibrations, from starts that learned potentials proposed, and r²SCAN+rVV10, optB88-vdW and RPBE are single points on those structures. optB88-vdW is close kin to rev-vdW-DF2, so their agreement shows little, and RPBE has no dispersion, so it binds large fragments too weakly. A star marks what is adsorbed. Each fragment is alone in its cell on a clean face, where a film that grows is crowded and rough. Energies are electronic, with no zero-point energy unless they say so. The slab is Al48Sc16, with its lowest 32 atoms held, in a cell of 1.16 nm² by 25 Å, with a dipole correction. Its k-mesh is 2×2 shifted for structures and 3×3 shifted for energies, which are extrapolated from a Gaussian smearing of 0.2 eV. Each energy had a search for lower electronic states. rev-vdW-DF2's also tested for a magnet, and the other methods have spin only where it found one. Wavenumbers are with the slab held still, so by the reduced mass the stretch of a bond to one of its atoms is too low, by up to about half where that atom is much the lighter. Reactants and products are each at their lowest found, and apart, from runs that aren't among those timed here. Atoms count as bonded within 1.22 times the sum of their covalent radii plus 0.1 Å, and hollows of different stacking aren't told apart.", "search": "The learned potential PET-MAD began 18 scans and 40 guesses with the bonds half made, and refined the lowest, which it also tried at 24 other places. Another learned potential climbed from 32 copies of the lowest tops. DFT tried 3 of the lowest paths, and a lower one may exist. Moves between sites and conformers are taken to be faster than the step. One calculator jumped between all these structures, which is the likely cause of any warning on its trajectory's energy.", "known_errors": ["Against 15 barriers of small molecules on Ru, Rh, Ir and NiAl, derived from measurements (three are those of functionals that match molecular beams, one of them RPBE), the mean absolute error was 0.41 eV (46% of the mean size) in rev-vdW-DF2, 0.50 (55%) in r²SCAN+rVV10, 0.35 (39%) in optB88-vdW and 0.16 (18%) in RPBE. On average rev-vdW-DF2 put the 7 from the gas 0.56 eV (77%) too low, the 5 splittings on the surface 0.29 eV (31%) too low and the 3 recombinations 0.28 eV (22%) too high. In rev-vdW-DF2, 29 differences between them of over 0.2 eV (0.87 on average) were 58% off, and 86% had the right sign. So rev-vdW-DF2 missed our pass mark (0.2 eV and 25%, with differences under 50% off and 85% right in sign). RPBE met it. Trends between faces are barely tested. No measured case had a halogen, a precursor or a large ligand, or was on Mo or a silicide.", "In all 26 whole reactions that were checked against tabulated enthalpies (of metal halides, carbonyls and RuO₄), all four methods put the way from the gaseous precursor to the film too far uphill, by a mean 1.6 to 1.9 eV a molecule (47% to 57% of the mean size). Their spread doesn't show this error, and how it's shared among the steps is unknown.", "A random 162 steps were searched again on PET-MAD alone, about three times as hard and from another seed. In rev-vdW-DF2 its top was over 0.1 eV lower (about 14% of a typical barrier) in 24, and that much higher in 11. Only 10 of the lower ones were converged saddles that lead to the products, and those were at most 0.5 eV lower.", "As a test of the program alone, VASP made r²SCAN+rVV10 single points on the same structures for 1099 steps of smaller fragments without spin. Its barriers differed from our DFT code's by a mean 0.004 eV (0.6% of their mean size), and by at most 0.03."], "outcome": "The top is a saddle that was converged on DFT's forces, with a negative curvature along its mode. DFT relaxations from its two sides gave the structures before and after it. Those could stop at 0.05 eV/Å, so either may be a shelf and no true minimum.", "top_above_the_reactants_eV": {"rev-vdW-DF2": 0.16, "r²SCAN+rVV10": 0.18, "optB88-vdW": 0.15, "RPBE": 0.19, "range": "0.04 eV, 24% of their mean size (0.03 eV without RPBE)"}, "reaction_energy_eV": {"rev-vdW-DF2": -0.05, "r²SCAN+rVV10": -0.1, "optB88-vdW": -0.03, "RPBE": -0.01, "range": "0.09 eV, of values near zero (0.07 eV without RPBE)", "signs": "too near zero to tell"}, "rates": {"about": "By transition-state theory, at kT/h over the highest in free energy of the top and the two sides, with no tunnelling, diffusion or count of equivalent paths. Where two fragments meet, a constant is per site, and is to be multiplied by both coverages. The adsorbate's atoms vibrate harmonically on a rigid slab, with imaginary modes and those under 50 cm⁻¹ raised to that, which understates the entropy of what is loosely bound.", "°C": [200, 300, 400], "forward": {"rev-vdW-DF2_zero_point_change_to_the_top_eV": -0.01, "rev-vdW-DF2_prefactor_over_the_top_at_300_°C_per_s": "2.9e+12", "log10_rate_constant_per_s": {"rev-vdW-DF2": [10.8, 11.1, 11.3], "r²SCAN+rVV10": [10.6, 11.0, 11.2], "optB88-vdW": [10.9, 11.2, 11.4], "RPBE": [10.5, 10.8, 11.1], "range": [0.4, 0.4, 0.3], "range_without_RPBE": [0.3, 0.2, 0.2]}}, "backward": {"rev-vdW-DF2_zero_point_change_to_the_top_eV": 0.0, "rev-vdW-DF2_prefactor_over_the_top_at_300_°C_per_s": "1.7e+12", "log10_rate_constant_per_s": {"rev-vdW-DF2": [10.0, 10.4, 10.7], "r²SCAN+rVV10": [9.3, 9.8, 10.2], "optB88-vdW": [10.3, 10.7, 10.9], "RPBE": [10.1, 10.5, 10.8], "range": [1.0, 0.9, 0.7], "range_without_RPBE": [1.0, 0.9, 0.7]}}}, "in_rev-vdW-DF2": {"apart": {"Al(CH3)Br*": "Al to 2 Al and 1 Sc; Br to 1 Sc", "Al(CH3)*": "Al to 3 Al", "Br*": "Br to 2 Al and 1 Sc"}, "along_the_path": {"before": {"eV_against_the_top_on_the_structures_mesh": -0.18, "parting_Al1–Br2_Å": 2.45, "bonded": "Al to 2 Al and 1 Sc; Br to 1 Sc"}, "top": {"eV_against_the_top_on_the_structures_mesh": 0.0, "parting_Al1–Br2_Å": 3.33, "bonded": "Al to 3 Al; Br to 1 Sc"}, "after": {"eV_against_the_top_on_the_structures_mesh": -0.16, "parting_Al1–Br2_Å": 4.92, "bonded": "Al to 3 Al; Br to 2 Al and 1 Sc"}}, "at_the_top": {"bonds_to_the_slab_Å": {"Al1–Al(s)": [2.57, 2.58, 2.75], "Br2–Sc(s)": [2.54]}, "own_bonds_Å": {"Al1–C3": 1.96, "C3–H4": 1.1, "C3–H5": 1.1, "C3–H6": 1.1}, "bader_charge_e": "not given, as its basins were doubtful", "work_function_eV": {"clean": 4.43, "with_it": 4.67}, "d_band_centre_of_the_bonded_atoms_when_clean_eV": 1.95, "largest_move_of_a_slab_atom_Å": 0.29, "wavenumbers_cm-1": "32i 23 70 73 75 100 158 169 216 632 646 661 1159 1393 1395 2945 3027 3033", "structure_Å": "Al1 0.00 0.00 1.77; Br2 0.04 -3.21 2.63; C3 -0.10 0.35 3.69; H4 -1.03 -0.09 4.10; H5 0.75 -0.10 4.22; H6 -0.11 1.43 3.89; Al(s) 0.02 2.04 -0.07; Al(s) 1.63 -0.59 -0.14; Al(s) -1.58 -0.59 -0.17; Sc(s) 0.02 -3.02 0.10"}}, "run_times": ["a search for a fragment's poses with the learned potential PET-MAD (70 atoms): 470 s on 16 vCPUs (AMD EPYC).", "a search for a step's saddles with the learned potential PET-MAD (70 atoms): 459 s on 16 vCPUs (AMD EPYC).", "rev-vdW-DF2 search for a saddle and its ends in our DFT code, with the learned potential PET-MAD choosing the steps, 2 runs (70 atoms): 485 to 583 s each on 16 vCPUs (AMD EPYC).", "rev-vdW-DF2 relaxation of a slab in our DFT code (64 atoms): 17 s on 16 vCPUs (AMD EPYC).", "rev-vdW-DF2 single point on a slab in our DFT code, with a search for lower electronic states, 3 runs (64 to 70 atoms): 14 to 162 s each on 16 vCPUs (AMD EPYC).", "r²SCAN+rVV10 single point on a slab in our DFT code, with a search for lower electronic states, 2 runs (64 to 70 atoms): 59 to 101 s each on 16 vCPUs (AMD EPYC).", "optB88-vdW single point on a slab in our DFT code, with a search for lower electronic states, 2 runs (64 to 70 atoms): 23 to 49 s each on 16 vCPUs (AMD EPYC).", "RPBE single point on a slab in our DFT code, with a search for lower electronic states, 2 runs (64 to 70 atoms): 12 to 30 s each on 16 vCPUs (AMD EPYC).", "searches for saddles and their ends with a learned potential, and not DFT (70 atoms): 12 s on one shared H100.", "rev-vdW-DF2 force constants of an adsorbate by finite differences in our DFT code (70 atoms): 419 s on 16 vCPUs (AMD EPYC)."]}